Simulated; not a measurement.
{"formula": "Pd(BF4)F", "space_group": "C2/c", "property": "relaxed structure and formation energy", "method": {"name": "r²SCAN+rVV10", "program": "dft", "known_error": "On crystals of molecules or chains in our tests, it missed measured formation enthalpies by 0.07 eV per atom and volumes by 3% on average; but in 131 F-rich crystals, r²SCAN+rVV10, mostly without a U, made every volume smaller than the measured one, by 6% on average. Its competing phases and elements may have used any of our builds. Put on one zero, their energies agreed within 0.13 meV per atom in nine of ten, but about one magnetic run in fifty ended in another state."}, "notes": ["The hull is built from a list of measured and predicted phases of these elements, in the same method. Most of those were relaxed by a learned potential and then loosely by DFT, which in a few left the potential's cell as it was.", "In our tests the cohesive energies of 22 transition metals missed by 0.4 eV per atom on average, and a compound carries its elements' errors in proportion.", "A label such as F1 counts that element's sites, in the structure's order.", "In our tests on compounds of Rh, Ir, Pd, Pt or Au with oxygen or a halogen, the gap in r²SCAN+rVV10 was typically 30 to 50% narrower than HSE06's, which may itself be too wide."], "structure": {"cell": {"a": 8.141, "b": 7.11, "c": 6.894, "beta": 119.63}, "sites": [["Pd", "4a", 0, 0, 0], ["B", "4e", 0, 0.3647, 0.25], ["F", "4e", 0, 0.8687, 0.25], ["F", "8f", 0.1051, 0.239, 0.1826], ["F", "8f", 0.1294, 0.4649, 0.4264]], "relaxed_in": "r²SCAN+rVV10", "before_relaxation": {"source": "a calculated one from the Alexandria database", "space_group": "C2/c", "cell": {"a": 8.291, "b": 7.756, "c": 7.044, "beta": 113.8}, "sites": [["Pd", "4a", 0, 0, 0], ["B", "4e", 0, 0.3423, 0.25], ["F", "4e", 0, 0.8804, 0.25], ["F", "8f", 0.0962, 0.2251, 0.1646], ["F", "8f", 0.1243, 0.4344, 0.4057]]}}, "values": {"formation_energy_eV_per_atom": -2.301, "energy_above_hull_meV_per_atom": 38, "cohesive_energy_eV_per_atom": 4.47, "band_gap_eV": 1.19, "gap_is_direct": true, "least_direct_gap_eV": 1.19, "density_g_per_cm3": 4.06, "volume_Å3_per_atom": 12.39, "magnetic_order": "none", "dimensions_of_bonding": 1, "is_polar": false, "nearest_neighbours_Å": {"B–F": 1.35, "Pd–F": 1.96}, "neighbours": {"Pd": "6 F (2 at 1.96, 2 at 2.03 and 2 at 2.81 Å) [PdF₄ square; 2 more F at 3.20 Å]", "B": "4 F (2 at 1.35 and 2 at 1.46 Å)", "F1": "2 Pd at 1.96 Å (123° apart)", "F2": "1 B at 1.46 Å and 1 Pd at 2.03 Å (B–F–Pd 125°)", "F3": "1 B at 1.35 Å and 1 Pd at 2.81 Å (B–F–Pd 120°)"}, "shortest_distances_of_other_pairs_Å": {"Pd–B": 3.11, "Pd–Pd": 3.45}, "lowest_mixture_of_other_formulas": [{"formula": "BF3", "space_group": "P2_1/c", "share_of_atoms": 0.571, "formation_energy_eV_per_atom": -3.015, "structure_is_from": "the Materials Project"}, {"formula": "PdF2", "space_group": "Pa-3", "share_of_atoms": 0.429, "formation_energy_eV_per_atom": -1.429, "structure_is_from": "the Materials Project"}], "energy_above_that_mixture_meV_per_atom": 34}, "notes_on_the_results": {"notes": ["DFT reaches this structure both by itself and after a learned potential has taken the relaxation's first steps. No distortion of lower symmetry was looked for, except any that an order of spins or orbitals brings, so the crystal may be unstable against one.", "Through its 6 F, Pd shares corners with 2 Pd (Pd–F–Pd 123°) and 4 B. Through its 4 F, B shares corners with 4 Pd.", "The strongest bonds, judged by their lengths, form chains, and the shortest contact between those is F–F at 2.80 Å.", "The formation energy is relative to fcc Pd (ferromagnetic in r²SCAN+rVV10, unlike the real metal; the moments lower that metal by about 10 meV per Pd atom), α-rhombohedral B and F₂ molecules.", "The crystal lies 38 meV per atom above another structure of this formula, one from our own calculations in space group P4/n. That structure has a formation energy of −2.339 eV per atom and 12.2 Å³ per atom, and is listed with 14 atoms in its primitive cell. On its own mesh of k-points, that structure's gap is 1.5 eV in r²SCAN+rVV10 (a full calculation may find another magnetic order, and a gap that differs by about 1 eV).", "The PdF₂ in the mixture lies 18 meV per atom below its usual form, which is in space group P4_2/mnm (COD 2310524).", "No moments survive from a start with parallel spins.", "The band gap is direct, at a point near k = (0.56, 0, −0.03). The conduction bands are as low at a point near k = (0, 0.58, 0), to within 0.01 eV. Here k is in the reciprocal axes of the conventional cell."]}, "run_times": {"relaxation_and_ground_state": ["The learned potential PET-MAD, first guess at the structure, which DFT may not use (14 atoms): 21 s on 4 vCPUs (AMD EPYC).", "r²SCAN+rVV10 single point, 2 runs (14 atoms, spin-polarised): 16 s (48 k-points) and 20 s (45 k-points) on 4 vCPUs (AMD EPYC).", "r²SCAN+rVV10 relaxation, 5 runs (14 atoms): from 6 s (60 k-points, 2 steps) to 12 s (48 k-points, 11 steps) on 16 vCPUs (AMD EPYC), summing to 41 s.", "r²SCAN+rVV10 single point with band energies (14 atoms, 60 k-points, bands at 120 k-points): 8 s on 16 vCPUs (AMD EPYC).", "r²SCAN+rVV10 single point with band energies (14 atoms, 60 k-points, bands at 30 k-points): 15 s on 4 vCPUs (AMD EPYC).", "Together these used 18 vCPU-minutes."]}}